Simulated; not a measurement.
{"formula": "La3Ni8Cu", "space_group": "R3m", "property": "optical response and colour of a metal", "method": {"name": "r²SCAN", "program": "dft", "known_error": "In our tests on 21 metals, its reflectance near 633 nm missed the measured one by 4 percentage points in the median, but by 19 to 28 in copper, TiN and AuAl₂, and in an earlier test by 38 in VN."}, "notes": ["The spectrum is that of independent particles, without local fields or spin–orbit coupling. The free electrons' damping isn't calculated, but taken as 0.1 eV. The transitions between bands are smeared by 0.1 eV, and their lifetimes, which would smooth peaks and dips, are left out.", "A reflectance is a flat surface's at normal incidence, and the colour is that of its mirror reflection in daylight. They and ε are means over polarisations. The film is free-standing and has that mean ε, and the sunlight is AM1.5G. The sphere is far smaller than the wavelength, and a value for a range is a mean over photon energy.", "r²SCAN misplaces the f levels of La, so the transitions from or to them are unreliable.", "The lowest plasmon is taken as the first energy at which ε₁ rises through zero with an ε₂ under 2, or under 5 if that zero is sharp. The strongest peak of energy loss can lie far higher. Over 8 eV ε₁ often grazes zero, so the plasmon can be many eV wide, and another zero could have counted. Its energy hasn't been tested against measurement."], "structure": {"cell": {"a": 5.02, "c": 24.897}, "sites": [["La", "3a", 0, 0, 0], ["La", "3a", 0, 0, 0.1292], ["La", "3a", 0, 0, 0.5188], ["Ni", "3a", 0, 0, 0.3186], ["Ni", "3a", 0, 0, 0.8199], ["Ni", "9b", 0.1679, 0.8321, 0.9052], ["Ni", "9b", 0.1693, 0.8307, 0.3998], ["Cu", "3a", 0, 0, 0.6403]], "relaxed_in": "r²SCAN", "starting_structure": "a calculated one from the Alexandria database"}, "values": {"unscreened_plasma_energy_of_free_electrons_eV": 1.86, "least_unscreened_plasma_energy_over_polarisations_eV": 1.69, "polarisation_of_plasmon_and_onset": "across c", "lowest_plasmon_eV": 11.48, "interband_onset_eV": null, "reflectance_percent": {"450 nm": 53, "550 nm": 55, "633 nm": 55, "650 nm": 56}, "permittivity_at_633_nm": {"ε1": 0.62, "ε2": 23}, "interband_ε2": {"0.5 eV": 61, "0.75 eV": 51, "1 eV": 50, "1.25 eV": 45, "1.5 eV": 34, "2 eV": 23, "3 eV": 16, "5 eV": 9.6}, "colour_CIELAB": {"L*": 79, "a*": 0, "b*": 2, "C*": 2}, "sunlight_absorbed_by_an_opaque_piece_percent": 41, "daylight_through_a_10_nm_film_percent": 20, "width_of_hyperbolic_range_eV": 0.0, "absorption_of_a_small_sphere_in_water_um2_per_um3": {"400 to 700 nm": 13, "700 to 1350 nm": 3.9}, "mean_interband_ε2_from_800_to_2500_nm": 48}, "ground_state": {"method": "r²SCAN", "program": "dft", "energy_above_hull_meV_per_atom": 43, "magnetic_order": "none"}, "notes_on_the_results": {"notes": ["The free electrons' plasma energy is 1.86 eV (1.9 across c and 1.7 along c). The plasmon is given for light polarised across c, where the crystal conducts best. That polarisation's ε₁ first rises through zero at 0.19 eV, but with an ε₂ of 136 that is too damped to count as a plasmon. The lowest zero that is sharp, or has little loss, is the plasmon at 11.48 eV.", "For light polarised across c, the ε₂ of the transitions between bands is already over 1 at 0.3 eV, the lowest energy that is looked at, so no onset is given. A clear window, in which it stays under 1 just above the plasmon, is looked for only where the plasmon lies under 5 eV.", "At 633 nm, by axis, ε is 1.1 + 23i across c and −0.34 + 23i along c.", "The absorption of a small sphere of it in water has no strong, clear peak between 0.5 and 5 eV, but rises to 56 μm² per μm³ by 5 eV. The sphere's plasmon needs ε₁ near −3.5 and a small ε₂.", "From 1.75 eV to 2.33 eV, ε₁ is negative for one polarisation and positive for another, and that is the widest of several such stretches. But to count as hyperbolic it has to be larger in size than ε₂ in both, and no such range is 0.05 eV wide. Within that stretch it comes nearest at 2.24 eV, where ε is 1.0 + 23i across c and −0.86 + 21i along c."]}, "run_times": {"this_property": ["r²SCAN single point with independent-particle optics (12 atoms, 392 k-points, 231 bands, k·p interpolation between the k-points): 4.6 min on 4 vCPUs (Intel Xeon)."]}}